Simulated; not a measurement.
{"formula": "Sr4LaTi5O15", "space_group": "C2/m", "property": "band gap", "method": {"name": "HSE06, without phonons or spin–orbit coupling", "program": "dft", "known_error": "In our tests HSE06 left no gap in two magnets that are measured to have one of about 1 eV or more."}, "notes": ["The calculation keeps the crystal's symmetry, so it could miss a gap that needs orbitals or charges to order, or atoms to pair.", "The remaining notes are on the crystal's structure and ground state.", "r²SCAN+U can choose the wrong magnetic order, or give one to a crystal that really has none."], "caution": "Some of these results are doubtful; see the notes after them.", "values": {"band_gap_eV": 0.0, "sizes_of_the_largest_moments_within_atomic_spheres_μB": {"Ti": 0.13}}, "structure": {"cell": {"a": 16.623, "b": 5.541, "c": 6.785, "beta": 105.8}, "sites": [["Sr", "4i", 0.2002, 0, 0.8], ["Sr", "4i", 0.3995, 0, 0.5994], ["La", "2a", 0, 0, 0], ["Ti", "2c", 0, 0, 0.5], ["Ti", "4i", 0.2006, 0, 0.302], ["Ti", "4i", 0.3992, 0, 0.0995], ["O", "2b", 0, 0.5, 0], ["O", "4f", 0.25, 0.25, 0.5], ["O", "4i", 0.0988, 0, 0.3972], ["O", "4i", 0.2992, 0, 0.1959], ["O", "8j", 0.049, 0.2471, 0.7044], ["O", "8j", 0.1466, 0.2465, 0.0997]], "relaxed_in": "r²SCAN+U (U = 1.4 eV on Ti)", "starting_structure": "a calculated one from the Materials Project"}, "ground_state": {"method": "r²SCAN+U", "program": "dft", "energy_above_hull_meV_per_atom": 2, "band_gap_eV": 0.0, "magnetic_order": "ferromagnetic", "kind_of_order_is_decided_in_this_method": false}, "notes_on_the_results": {"notes": ["Those differ slightly, which adds to the error of any difference between the runs, and can by itself fail a check.", "It isn't counted as a half-metal in HSE06: the minority spin has a gap of 3.77 eV, but the Fermi level lies at or beyond its upper edge.", "The remaining notes are on the crystal's structure and ground state.", "The magnetic order is undecided, since the lowest states are too close to rank with confidence.", "The ground state's Fermi level lies about 0.4 eV above a gap of about 2.5 eV, with 1 electron between them for every 25 atoms. A functional without exact exchange, or a high symmetry, can spread out a carrier that the real crystal traps.", "The crystal comes out as a metal with its U, which suits insulators: a U favours moments, and an order of charges or orbitals that would open a gap can be missed."]}, "run_times": {"this_property": ["HSE06 single point with band energies (25 atoms, 60 k-points, bands at 7 k-points, spin-polarised): 2.4 min on 16 vCPUs (AMD EPYC).", "HSE06 single point with band energies (25 atoms, 60 k-points, bands at 7 k-points, spin-polarised): 1.8 min on 32 vCPUs (AMD EPYC).", "PBEsol+U single point (25 atoms, 9 k-points, spin-polarised): 19 s on 4 vCPUs (AMD EPYC).", "PBEsol+U search for the lowest filling of the orbitals (25 atoms, 9 k-points, spin-polarised, light settings): 85 s on 4 vCPUs (AMD EPYC).", "PBEsol+U single point (25 atoms, 9 k-points, spin-polarised): 13 s on 4 vCPUs (AMD EPYC).", "Together these used 1.7 vCPU-hours."]}}